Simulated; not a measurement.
{"formula": "Sr2InTaO6", "space_group": "P2_1/c", "property": "large polarons", "method": {"name": "r²SCAN, by Fröhlich's model and Feynman's solution of it, from the band masses, the Born charges and the vibrations at Γ", "program": "dft", "known_error": "In our tests on six simple semiconductors and halides, the electrons' coupling lay within 20% of the value that follows from measurements in five (listed by Devreese, arXiv:cond-mat/0004497) and was half of it in CuCl (whose measured phonon we took from memory), and holes, edges of d or f bands and compounds of Pb, Bi or Po weren't tested."}, "notes": ["Spin–orbit coupling is left out. Where an edge is made of the levels of In or Ta, other than s levels, it can change that carrier's mass severalfold, and the other values change with the mass.", "Masses are in electron masses, at the polar phonons' energy from each band edge, and α is the Fröhlich coupling. The model leaves out short-range forces, which can trap a carrier whatever its α.", "Here k is in the reciprocal vectors of the cell that is given.", "The remaining notes are on the crystal's structure and ground state.", "In a wide-gap oxide of Ti, V, Nb, Ta, Mo or W, the gap in r²SCAN is typically 0 to 15% below the measured edge of absorption, by our tests."], "structure": {"cell": {"a": 5.735, "b": 5.766, "c": 9.933, "beta": 125.19}, "sites": [["Sr", "4e", 0.2555, 0.0292, 0.7496], ["In", "2a", 0, 0, 0], ["Ta", "2d", 0.5, 0, 0.5], ["O", "4e", 0.1913, 0.0158, 0.2606], ["O", "4e", 0.2623, 0.7064, 0.0352], ["O", "4e", 0.3327, 0.2264, 0.0375]], "relaxed_in": "r²SCAN", "starting_structure": "a measured one from the Crystallography Open Database"}, "values": {"electron_frohlich_coupling": 2.46, "electron_polaron_binding_meV": 172, "electron_polaron_mass_m_e": 1.2, "hole_frohlich_coupling": null, "hole_polaron_binding_meV": null, "hole_polaron_mass_m_e": null, "mean_longitudinal_polar_phonon_meV": 68}, "ground_state": {"method": "r²SCAN", "program": "dft", "energy_above_hull_meV_per_atom": 0, "magnetic_order": "none"}, "notes_on_the_results": {"notes": ["ε∞ is 4.12 and ε₀ is 22.3, and 1/ε∞ − 1/ε₀, as a mean over directions, is 0.198. The longitudinal polar modes that screen most lie between 51 and 90 meV.", "Electrons, at Γ: the conductivity mass is 0.74, and α uses ⟨√m⟩² = 0.74. Summed over the polar modes, α is 2.46, and with a mean phonon of 68 meV the length √(ħ/2mω) is 8.7 Å. The polaron is bound by 172 meV, and its mass is 1.2. Another valley at the zone-boundary point k = (0.5, 0.5, −0.5), 0.06 eV further from the gap, is left out.", "Holes, at a point near k = (0.29, 0.27, −0.25): the conductivity mass is 2.4, and α uses ⟨√m⟩² = 2.5. Summed over the polar modes, α is 4.49, and with a mean phonon of 68 meV the length √(ħ/2mω) is 4.8 Å. The polaron is bound by 324 meV, and its mass is 7.6. So heavy a carrier, with so short a length, may really be a small polaron, which this model doesn't describe. None of these numbers for the holes counts as a value, since in r²SCAN another valley at a point near k = (0.03, 0, 0.44), or a flat stretch of the band, lies within 0.05 eV of their edge, and the model leaves that out."]}, "run_times": {"this_property": ["r²SCAN DFPT Γ-point phonons, permittivity and Born charges with their ground state (20 atoms, 36 k-points, further k-points of its own for the field's response): 56 s on 16 vCPUs (AMD EPYC).", "r²SCAN single point with band energies, 2 runs (20 atoms, 36 k-points): 16 s (bands at 105 k-points) and 29 s (bands at 392 k-points) on 16 vCPUs (AMD EPYC).", "r²SCAN single point with band energies, 6 runs (20 atoms, 36 k-points): from 10 s (bands at 1 k-point) to 17 s (bands at 20 k-points) on 4 vCPUs, summing to 93 s.", "Together these used 33 vCPU-minutes."]}}